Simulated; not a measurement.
{"material": "amorphous SiO₂/largely crystalline HfO₂ with an oxide layer of 75% Ca and 25% Sr", "family": "dipole layers between amorphous silica and largely crystalline hafnia", "design": {"dopant": "Sr", "codopant": "Ca", "share": 75}, "added_cations_1e14_per_cm2": {"Ca": 5.44, "Sr": 1.81}, "method": "Learned potentials made this structure. NEP89 quenched the two films, and PET-MAD relaxed them, and then, with every mass set to 25 u, melted the middle of the stack at 5000 K, held it at 3200 K for 4.5 ps, cooled it to 1400 K in 9 ps and then to 100 K, and relaxed it. r²SCAN at 500 eV (PAW, Γ point, dipole correction) then relaxed it for up to 12 steps, towards 0.12 eV/Å. Atoms tagged 0 stayed where the potentials put them, and those tagged 2 moved as one body. The undoped stacks' and crystalline oxides' values were calculated beforehand in the DFT code, with the same PAW files. A threshold shift is the vacuum step of a blank, which is the same stack with a layer of HfO₂, less this stack's.", "check_against_measurements": "This method missed its check: for six elements, differences between mean shifts were 0.32 V off, where 0.25 was allowed and predicting no change gives 0.44. That supports a large change's direction, and not its size. The other quantities are unchecked. No measured shift was compared for Ca. Measured with Sr alone, in other stacks: the most negative of five caps of unknown dose (Kirsch et al., Applied Physics Letters, 2008), whose shifts were 0.25 to 0.6 V in size (Sivasubramani et al., VLSI Symposium 2007).", "limits": "There is no silicon channel, gate metal or fixed charge, and the layer was put at the interface by hand. The potentials have no explicit long-range electrostatics. PET-MAD's energies favour large dipoles more than r²SCAN's do, so it probably exaggerates differences between layers. The slab's free faces can set its gap. The melt's height is fixed by an assumed volume for each oxide, which the added thickness mostly repeats.", "note": "This is one small glass. Its step scatters from glass to glass by 0.6 to 1.2 V, depending on the layer, so only the mean of many is a prediction. A state's shares are as the DFT code divides it among the atoms, and another division would give other shares.", "zero_of_the_shifts": "The blank only adds HfO₂ to HfO₂, which should shift nothing, yet its vacuum step lies 0.26 ± 0.05 V from that of the stack with no layer, for an unknown cause. So the zero of these shifts is unsure by about that much, and those from the blank were mostly more negative than the measured ones.", "threshold_shift_of_all_cells_V": {"mean": -0.994, "standard_error": 0.088, "cells": 128, "mean_from_the_stack_with_no_layer": -0.729}, "r2SCAN": {"vacuum_step_hafnia_less_silica_eV": -1.117, "slab_gap_eV": 4.433, "highest_filled_state_shares": {"O": 0.95, "Si": 0.03, "Hf": 0.01, "Sr": 0.01, "Ca": 0.01}, "lowest_empty_state_shares": {"O": 0.41, "Si": 0.0, "Hf": 0.58, "Sr": 0.0, "Ca": 0.0}, "threshold_shift_V": -0.306, "largest_force_left_eV_per_angstrom": 0.102, "dopants": {"Ca": {"effective_coordination_number": 4.59, "oxygen_bond_angstrom": 2.293, "share_of_its_oxygens_on_Si": 0.76, "share_of_its_oxygens_on_Hf": 0.36}, "Sr": {"effective_coordination_number": 4.72, "oxygen_bond_angstrom": 2.521, "share_of_its_oxygens_on_Si": 0.55, "share_of_its_oxygens_on_Hf": 0.73}}, "Si_O_Si_bridges": 41, "oxygens_on_one_Si": 14, "O_O_bonds": 0}, "structure_from_the_learned_potentials": {"cell_angstrom": [10.5, 10.5, 29.0], "elements": "O O Si O O O O O O Si Si O Si Si Si O O O Si O O O Si O O O Si Si O O Si O O O Si O Si O O Si O O O O O Si O Si O Si Si O O Si Si Si O O O O O Si O O O O Si Si O O O O Hf Hf O Hf O O Hf O Hf O O Hf Hf O Hf O Hf O O O O O O Hf O O O O O Hf O Hf O O Hf Hf O O Hf O O O O O O O O O Hf O O O O Hf O O Hf Hf Hf O O Hf O Hf Hf O O O O O Hf O Sr O Ca O O Ca Sr O O Ca Ca O O Ca O Ca", "tags": "1000010001111101010001000001111010010001110111011001110010010001001010101112121211112221212222111111221111212121222121221211221211112222222211221111111111111111", "positions_angstrom": [[5.107, 4.567, 10.397], [2.27, 1.735, 8.662], [4.449, 5.534, 6.465], [8.019, 7.15, 5.472], [8.524, 3.012, 6.697], [0.5, 4.667, 10.801], [5.318, 6.712, 5.724], [0.569, 9.319, 8.912], [6.514, 10.289, 7.962], [2.934, 0.774, 9.836], [1.299, 6.064, 15.135], [6.264, 2.587, 11.885], [7.721, 2.889, 12.55], [0.699, 0.981, 12.016], [6.81, 8.898, 8.78], [8.304, 1.381, 12.805], [5.598, 1.404, 6.099], [8.34, 9.094, 9.411], [6.651, 0.181, 6.364], [6.735, 7.722, 7.67], [9.37, 0.597, 8.116], [1.981, 0.549, 11.134], [8.494, 4.187, 7.809], [1.124, 5.967, 8.588], [9.398, 8.479, 7.163], [2.342, 7.92, 7.441], [1.857, 1.486, 7.075], [9.87, 3.524, 10.454], [4.35, 1.224, 10.536], [3.554, 8.128, 12.454], [1.539, 1.242, 15.125], [7.057, 4.287, 8.51], [3.076, 5.513, 12.019], [2.818, 5.676, 6.371], [5.484, 4.293, 8.854], [0.11, 2.229, 11.119], [4.62, 2.615, 6.597], [8.17, 0.663, 5.928], [8.886, 5.684, 7.393], [8.648, 10.26, 12.929], [2.744, 6.227, 15.94], [6.351, 1.553, 15.986], [1.88, 10.378, 6.843], [6.0, 8.417, 10.044], [8.528, 3.694, 11.352], [0.496, 6.207, 10.088], [4.791, 5.529, 8.06], [2.444, 7.042, 12.317], [8.825, 10.021, 14.49], [1.972, 9.331, 8.076], [1.638, 6.504, 7.121], [1.175, 1.695, 13.453], [1.511, 6.831, 13.665], [4.524, 4.728, 11.922], [9.27, 1.555, 6.793], [6.573, 7.714, 6.05], [9.487, 6.637, 10.111], [0.367, 1.914, 6.516], [4.869, 4.063, 5.865], [3.837, 3.208, 12.286], [4.868, 2.918, 8.199], [9.285, 6.987, 6.511], [3.149, 9.836, 9.068], [5.52, 5.258, 13.005], [9.59, 3.572, 8.837], [6.321, 9.27, 5.578], [4.8, 1.899, 12.0], [9.541, 9.507, 8.419], [10.158, 10.268, 12.191], [3.066, 2.214, 6.277], [1.44, 7.147, 11.021], [0.346, 6.641, 6.12], [4.89, 4.337, 19.351], [8.382, 4.148, 19.4], [6.609, 3.139, 19.493], [3.133, 0.675, 21.991], [6.652, 0.396, 19.769], [8.382, 9.767, 21.512], [4.884, 9.688, 19.408], [6.631, 7.362, 23.525], [10.174, 1.625, 18.124], [8.48, 0.289, 17.758], [10.119, 5.623, 19.921], [6.575, 1.695, 17.922], [10.132, 5.923, 22.002], [3.128, 4.549, 23.475], [8.386, 3.258, 23.098], [3.114, 0.426, 19.852], [4.884, 8.51, 23.096], [6.409, 8.441, 18.958], [1.384, 7.039, 21.709], [4.881, 1.793, 21.705], [4.883, 7.041, 21.707], [3.13, 9.799, 23.459], [8.61, 5.456, 17.861], [8.372, 9.496, 19.272], [3.177, 3.14, 19.643], [10.123, 0.384, 19.812], [4.723, 0.348, 17.766], [10.14, 8.382, 19.657], [10.131, 7.361, 23.525], [3.133, 5.922, 22.002], [3.361, 8.384, 19.161], [1.352, 4.162, 19.483], [2.823, 2.006, 15.838], [10.072, 3.056, 19.664], [6.632, 5.925, 21.999], [3.078, 1.78, 18.09], [10.136, 2.108, 23.518], [4.761, 0.756, 13.094], [8.383, 8.513, 23.097], [8.556, 8.019, 17.755], [8.388, 4.517, 21.519], [1.387, 1.793, 21.7], [1.378, 9.764, 21.511], [4.809, 3.003, 17.743], [6.635, 9.805, 23.468], [3.111, 5.662, 19.826], [4.888, 9.766, 21.513], [10.137, 4.551, 23.476], [1.428, 9.482, 19.376], [3.133, 2.105, 23.525], [6.71, 5.654, 19.756], [1.343, 2.825, 17.952], [4.878, 4.515, 21.519], [4.882, 3.258, 23.1], [8.423, 2.796, 17.645], [6.633, 4.552, 23.47], [2.929, 6.699, 18.003], [6.911, 6.701, 17.89], [10.19, 6.849, 18.26], [1.297, 5.505, 18.018], [8.381, 7.042, 21.708], [10.134, 0.674, 21.992], [6.632, 2.111, 23.521], [1.383, 8.508, 23.096], [6.632, 0.676, 21.993], [3.135, 7.359, 23.528], [10.132, 9.803, 23.467], [8.384, 1.792, 21.705], [1.326, 8.065, 17.829], [4.851, 5.873, 17.874], [1.385, 3.257, 23.098], [1.383, 4.513, 21.517], [0.065, 9.205, 15.853], [0.106, 1.452, 15.918], [4.454, 0.452, 15.292], [0.791, 4.583, 14.739], [7.563, 9.291, 12.275], [7.805, 7.415, 11.128], [5.01, 4.84, 15.387], [1.391, 0.294, 17.906], [2.044, 10.231, 14.99], [5.161, 9.376, 11.83], [1.54, 3.914, 12.788], [6.848, 6.16, 16.021], [7.909, 3.6, 13.978], [8.406, 1.61, 15.242], [0.0, 6.726, 15.93], [8.826, 5.096, 15.493]]}, "structure_after_r2SCAN": {"cell_angstrom": [10.5, 10.5, 29.0], "elements": "O O Si O O O O O O Si Si O Si Si Si O O O Si O O O Si O O O Si Si O O Si O O O Si O Si O O Si O O O O O Si O Si O Si Si O O Si Si Si O O O O O Si O O O O Si Si O O O O Hf Hf O Hf O O Hf O Hf O O Hf Hf O Hf O Hf O O O O O O Hf O O O O O Hf O Hf O O Hf Hf O O Hf O O O O O O O O O Hf O O O O Hf O O Hf Hf Hf O O Hf O Hf Hf O O O O O Hf O Sr O Ca O O Ca Sr O O Ca Ca O O Ca O Ca", "tags": "1000010001111101010001000001111010010001110111011001110010010001001010101112121211112221212222111111221111212121222121221211221211112222222211221111111111111111", "positions_angstrom": [[5.088, 4.586, 10.371], [2.27, 1.735, 8.662], [4.449, 5.534, 6.465], [8.019, 7.15, 5.472], [8.524, 3.012, 6.697], [0.557, 4.653, 10.767], [5.318, 6.712, 5.724], [0.569, 9.319, 8.912], [6.514, 10.289, 7.962], [2.952, 0.775, 9.802], [1.304, 5.969, 14.929], [6.33, 2.558, 11.691], [7.753, 2.801, 12.434], [0.69, 0.91, 11.884], [6.81, 8.898, 8.78], [8.328, 1.285, 12.626], [5.598, 1.404, 6.099], [8.335, 9.079, 9.401], [6.651, 0.181, 6.364], [6.735, 7.722, 7.67], [9.37, 0.597, 8.116], [2.028, 0.507, 11.094], [8.494, 4.187, 7.809], [1.124, 5.967, 8.588], [9.398, 8.479, 7.163], [2.342, 7.92, 7.441], [1.857, 1.486, 7.075], [9.919, 3.521, 10.424], [4.354, 1.29, 10.456], [3.578, 8.131, 12.418], [1.576, 1.125, 14.92], [7.057, 4.287, 8.51], [3.116, 5.516, 12.073], [2.818, 5.676, 6.371], [5.484, 4.293, 8.854], [0.157, 2.194, 11.007], [4.62, 2.615, 6.597], [8.17, 0.663, 5.928], [8.886, 5.684, 7.393], [8.66, 10.155, 12.726], [2.773, 6.09, 15.676], [6.363, 1.4, 15.737], [1.88, 10.378, 6.843], [5.96, 8.372, 9.996], [8.596, 3.69, 11.337], [0.509, 6.206, 10.085], [4.791, 5.529, 8.06], [2.457, 7.058, 12.274], [8.883, 9.886, 14.274], [1.972, 9.331, 8.076], [1.638, 6.504, 7.121], [1.156, 1.61, 13.312], [1.442, 6.913, 13.562], [4.579, 4.782, 11.9], [9.27, 1.555, 6.793], [6.573, 7.714, 6.05], [9.493, 6.61, 10.172], [0.367, 1.914, 6.516], [4.869, 4.063, 5.865], [3.965, 3.24, 12.317], [4.868, 2.918, 8.199], [9.285, 6.987, 6.511], [3.149, 9.836, 9.068], [5.669, 5.346, 12.869], [9.59, 3.572, 8.837], [6.321, 9.27, 5.578], [4.866, 1.914, 11.906], [9.541, 9.507, 8.419], [10.153, 10.187, 11.962], [3.066, 2.214, 6.277], [1.519, 7.143, 10.938], [0.346, 6.641, 6.12], [4.927, 4.203, 19.058], [8.413, 4.004, 19.106], [6.639, 2.997, 19.211], [3.17, 0.513, 21.684], [6.686, 0.247, 19.469], [8.42, 9.605, 21.205], [4.917, 9.542, 19.117], [6.669, 7.2, 23.218], [10.206, 1.485, 17.848], [8.505, 0.16, 17.461], [10.152, 5.462, 19.62], [6.599, 1.552, 17.661], [10.17, 5.76, 21.695], [3.166, 4.386, 23.168], [8.423, 3.096, 22.791], [3.15, 0.28, 19.556], [4.921, 8.348, 22.789], [6.424, 8.317, 18.618], [1.421, 6.877, 21.402], [4.918, 1.631, 21.398], [4.92, 6.879, 21.4], [3.168, 9.637, 23.152], [8.636, 5.324, 17.578], [8.409, 9.358, 18.964], [3.216, 3.005, 19.356], [10.157, 0.227, 19.505], [4.746, 0.217, 17.487], [10.178, 8.241, 19.363], [10.168, 7.199, 23.218], [3.17, 5.76, 21.695], [3.411, 8.246, 18.85], [1.378, 4.022, 19.186], [2.858, 1.897, 15.608], [10.096, 2.906, 19.373], [6.669, 5.763, 21.692], [3.112, 1.65, 17.828], [10.174, 1.946, 23.211], [4.838, 0.752, 12.968], [8.42, 8.35, 22.79], [8.588, 7.887, 17.473], [8.425, 4.355, 21.212], [1.424, 1.63, 21.393], [1.415, 9.602, 21.204], [4.848, 2.882, 17.45], [6.672, 9.642, 23.161], [3.15, 5.518, 19.528], [4.925, 9.603, 21.206], [10.175, 4.389, 23.169], [1.47, 9.338, 19.074], [3.17, 1.943, 23.218], [6.742, 5.512, 19.457], [1.374, 2.684, 17.676], [4.915, 4.353, 21.212], [4.919, 3.096, 22.793], [8.448, 2.668, 17.345], [6.67, 4.389, 23.163], [2.972, 6.556, 17.726], [6.945, 6.572, 17.597], [10.222, 6.713, 17.979], [1.339, 5.366, 17.73], [8.418, 6.879, 21.4], [10.172, 0.511, 21.685], [6.67, 1.949, 23.214], [1.42, 8.346, 22.789], [6.67, 0.514, 21.686], [3.172, 7.197, 23.221], [10.169, 9.64, 23.16], [8.421, 1.63, 21.398], [1.372, 7.924, 17.545], [4.89, 5.729, 17.574], [1.423, 3.095, 22.791], [1.42, 4.351, 21.21], [0.155, 9.026, 15.538], [0.139, 1.309, 15.696], [4.461, 0.281, 15.101], [0.807, 4.509, 14.467], [7.54, 9.202, 12.12], [7.669, 7.224, 11.099], [5.093, 4.603, 15.199], [1.443, 0.157, 17.619], [2.103, 10.126, 14.751], [5.163, 9.367, 11.748], [1.647, 3.768, 12.622], [6.892, 6.031, 15.74], [7.855, 3.45, 13.889], [8.429, 1.438, 15.067], [-0.0, 6.576, 15.745], [8.862, 4.943, 15.286]]}, "run_times": ["melt and quench of 2 cells with the learned potential PET-MAD, 64 runs (160 atoms): 1,913 to 5,039 s each on 4 vCPUs (AMD EPYC, Intel Xeon).", "r²SCAN relaxation, 128 runs (160 atoms): 140 to 830 s each on 16 vCPUs (AMD EPYC, Intel Xeon).", "HSE06 single point, 4 runs (160 atoms): 437 to 638 s each on 16 vCPUs (AMD EPYC)."]}